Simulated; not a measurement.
{"formula": "MgGa2SnN4", "space_group": "I-42m", "property": "barrier to an ion's migration", "of": {"ion": "N", "charge": -3, "mechanism": "vacancy", "path": "the easiest"}, "method": {"name": "HSE06 in a supercell, on paths from nudged elastic bands in the learned potential PET-MAD", "program": "The DFT code, with UPET 0.3.1 and ASE 3.30 for the paths", "known_error": "In our tests on 21 barriers of charged defects in insulators, nearly all of them vacancies, HSE06 missed the measured one by 0.16 eV on average and was too low in 17, where r²SCAN missed by 0.13 eV; none of those had a charge of over 2, for which supercells err more."}, "notes": ["The barrier is the least energy, above the lowest form of one isolated vacancy, at which the hops that were found join into an endless path. The energy to make the vacancy, its binding to other defects, and zero-point motion are left out.", "The potential's own figures come from structures that the learned potential PET-MAD relaxed and DFT didn't. The potential was trained on r²SCAN, and has no notion of charge.", "HSE06 samples the supercell's whole zone with one special k-point.", "The search follows a limited number of forms and hops, and can miss a lower path.", "Fixed settings of the search for hops, unless a run says otherwise: BFGS relaxes the defect's forms to 0.015 eV/Å or for 150 steps, whichever comes first. Each hop is first relaxed halfway along, in up to 5 of the roomiest ways past the atoms in between. Only hops that may bear on a barrier, and a few more, get a band, by one of those ways. Another way gets one only if its middle lies below that band's top, so a lower way can be missed. A band starts with 5 to 9 images between its ends, and has springs of 1 eV/Å² and the improved tangent. FIRE moves it to 0.3 eV/Å or for 25 steps, and then, with its top image climbing and looser limits for the others, to 0.04 eV/Å or for 80 steps. A band that passes a resting place is split there. A top image that hasn't settled is then moved on its own, by BFGS. A hop is given up if its ends relax to other places, if over 0.12 eV/Å is left on its top image, or if an atom jumps over 2.2 Å between images. In a larger cell BFGS relaxes each form and saddle to 0.01 eV/Å or for 110 steps, with a saddle kept from moving along its unstable mode, or along its band if none is found. It counts as lost there if its fastest atom's distance to one of its 4 nearest neighbours changes by over 0.3 Å. Any band still running 120 minutes into the search is stopped, and so is any relaxation at 180 minutes.", "Fixed settings of the denser bands in PET-MAD: up to 12 hops that still have no saddle, and may decide the easiest path or the barrier that was asked for, get such bands from two starts, and keep the lower. Those have 7 to 35 images between their ends, whatever number the run has set, and springs of 5 eV/Å². FIRE moves them whole for up to 250 steps, and only then do their top images climb, by BFGS. They are given up 220 minutes into the search, and in this potential the search's other two limits on time are 180 minutes longer than usual.", "Fixed settings of DFT's correction of a hop: it takes up to 10 quasi-Newton steps, which start from the potential's force constants and move no atom over 0.2 Å. They end once the next is predicted to change the energy by under 0.02 eV, or 0.06 after the last that is allowed, and that change is added. A saddle whose first forces reach 0.15 eV/Å (rms) is also tested by a step off it, if any step is left. HSE06 takes its own such steps after the semilocal functional's, from that one's geometry and force constants wherever it has settled the cell.", "The values leave out spin–orbit coupling.", "The remaining notes are on the crystal's structure and ground state.", "The gap in r²SCAN is typically 20 to 30% too narrow, by our tests."], "caution": "Some of these results are doubtful; see the notes after them.", "structure": {"cell": {"a": 4.642, "c": 9.333}, "sites": [["Mg", "2a", 0, 0, 0], ["Ga", "4d", 0, 0.5, 0.25], ["Sn", "2b", 0, 0, 0.5], ["N", "8i", 0.2499, 0.2499, 0.1336]], "relaxed_in": "r²SCAN", "starting_structure": "a calculated one from the Alexandria database"}, "values": {"barrier_eV": 1.29, "path_crosses_the_crystal": "along ⟨110⟩, or along a like direction in a separate row", "hops_calculated_in_DFT": [{"between": "two N sites", "length_Å": 3.28, "direction": "along ⟨110⟩", "saddle_above_the_lowest_form_eV": 1.29}, {"between": "two N sites", "length_Å": 3.18, "direction": "along ⟨201⟩", "saddle_above_the_lowest_form_eV": 2.64}], "neighbours_of_the_moving_ion": {"at_the_limiting_saddle": "1 Ga at 1.84 Å, 2 Sn at 2.26 to 2.41 Å and 2 Mg at 2.30 to 2.53 Å", "nearest_other_atom_there": "N at 2.80 Å", "nearest_Ga_there_had_they_not_moved": "1.59 Å", "nearest_Ga_when_it_is_on_its_lattice_site": "2 at 1.97 Å"}, "by_the_learned_potential_alone": {"barrier_without_size_correction_eV": 2.85, "energies_along_the_limiting_hop_without_size_correction_eV": [0.0, 0.63, 1.62, 2.37, 2.85, 2.37, 1.62, 0.63, 0.01], "limiting_hop_bows_by_Å": 0.4}}, "ground_state": {"method": "r²SCAN", "program": "dft", "energy_above_hull_meV_per_atom": 44, "magnetic_order": "none"}, "notes_on_the_results": {"notes": ["The supercell has 64 atoms and repeats every 9.3 Å, with the crystal's lattice held. The vacancy is made by removing N³⁻, against a uniform background charge, so no polaron goes with it. A real vacancy may take a lower charge than that. The lattice is r²SCAN's, and HSE06's own could give another barrier. The potential has no notion of charge, so its own energies may be those of another charge.", "The barrier isn't corrected for the strain between the defect and its periodic copies, which is often worth 0.1 eV. The potential's correction, from a cell of 320 atoms (17.4 Å), wasn't applied, since the potential misses HSE06's energy for a form or saddle here by over 0.2 eV. With the larger cell's energies, the potential's own barrier would go from 2.85 to 2.53 eV. No elastic band was run there, and its forms and saddles were only relaxed again, so one of them may have turned into another. By a sum over point charges, the charge's interaction with its copies makes the barrier too high by about 1.7 eV divided by the static permittivity, which wasn't calculated.", "For comparison, r²SCAN by the DFT code puts the limiting saddle 1.23 eV above the same form of the vacancy, in the same supercell, where HSE06 has 1.29.", "On the vacancy as r²SCAN had relaxed it, HSE06 found forces of 0.14 eV/Å (rms), and took 1 step, which moved atoms by up to 0.07 Å. On the saddle as r²SCAN had relaxed it, HSE06 found forces of 0.14 eV/Å (rms), and took 1 step, which moved atoms by up to 0.03 Å.", "Of 8 candidate hops, the potential has a finished band for 6. With no correction for the cell's size, it has the limiting hop's top at 2.85 eV. The lowest hops that this calculation left to the potential are one of 3.41 Å along ⟨201⟩, with its top at 3.78 eV; one of 3.28 Å along ⟨110⟩, at 4.83 eV; another of 3.28 Å along ⟨110⟩, at 5.27 eV. Those with no finished band include one of 3.41 Å along ⟨201⟩, whose roughly relaxed middle lies at 3.27 eV (though its saddle is probably over 3.31).", "HSE06's barrier was sought only for the easiest path. In the semilocal functional, the easiest path takes 1.23 eV, and joining hops into one network in all three directions takes 2.57 eV, by a calculation that rests partly on structures which only the potential relaxed.", "In the supercell the potential has 2.85 eV for the saddle that limits its own easiest path, and on the same structures, with no atom moved, a second potential, PET-OMat, has 2.54 eV."]}, "run_times": {"this_property": ["HSE06 single point, 8 runs: from 9 s (8 atoms, 75 k-points) to 30 s (63 atoms, 1 k-point, charged cell) on 16 vCPUs (AMD EPYC), summing to 3.3 min.", "The learned potential PET-MAD, relaxations and nudged elastic bands for a vacancy's hops, then single points of the smaller cell in PET-OMat (63 atoms, at least 6 paths, minima and saddles relaxed again with 319 atoms): 8.9 min on 16 vCPUs (AMD EPYC).", "The learned potential PET-MAD, finite-difference Hessian to precondition DFT's steps, 3 runs (63 atoms): 35 to 40 s each on 4 vCPUs (Intel Xeon), summing to 1.9 min.", "r²SCAN single point, 25 runs (63 atoms, 1 k-point, charged cell): 14 to 20 s each on 4 vCPUs (AMD EPYC), summing to 7.5 min.", "Together these used 3.9 vCPU-hours."]}}